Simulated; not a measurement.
{"formula": "BaSrYBiO6", "space_group": "P222", "property": "spin–orbit splittings at the band edges", "method": {"name": "r²SCAN with spin–orbit coupling", "program": "dft", "known_error": "In our tests on 11 semiconductors with no atom heavier than tellurium, r²SCAN's split-off energies were typically 5% under the measured ones (in Carrier and Wei, arXiv:cond-mat/0403409), while its gaps are usually too narrow, and its spin splittings have had only one test against measurement (Sakano et al., arXiv:1205.3005)."}, "notes": ["The bands, and so the gap, were made self-consistent with spin–orbit coupling, with no atom moved.", "The remaining notes are on the crystal's structure and ground state.", "The gap in r²SCAN is typically 20 to 30% too narrow, by our tests."], "caution": "The crystal's structure or ground state is in some doubt; see the notes after the results.", "structure": {"cell": {"a": 8.522, "b": 8.535, "c": 8.487}, "sites": [["Ba", "1a", 0, 0, 0], ["Ba", "1b", 0.5, 0, 0], ["Ba", "1c", 0, 0.5, 0], ["Ba", "1g", 0, 0.5, 0.5], ["Sr", "1d", 0, 0, 0.5], ["Sr", "1e", 0.5, 0.5, 0], ["Sr", "1f", 0.5, 0, 0.5], ["Sr", "1h", 0.5, 0.5, 0.5], ["Y", "4u", 0.2517, 0.2498, 0.7479], ["Bi", "4u", 0.2523, 0.2496, 0.253], ["O", "4u", 0.0083, 0.2681, 0.2192], ["O", "4u", 0.2096, 0.214, 0.4929], ["O", "4u", 0.239, 0.0073, 0.2174], ["O", "4u", 0.2727, 0.4923, 0.2886], ["O", "4u", 0.2906, 0.2836, 0.0092], ["O", "4u", 0.493, 0.2285, 0.2957]], "relaxed_in": "r²SCAN", "starting_structure": "a calculated one from the Materials Project"}, "values": {"r²SCAN_gap_without_the_coupling_eV": 2.67, "r²SCAN_gap_with_the_coupling_eV": 2.71, "valence_top_at": "Γ", "conduction_bottom_at": "Γ", "valence_spin_splitting_meV": 0, "valence_spin_splitting_coefficient_α_eV_Å": "under 0.05", "conduction_spin_splitting_meV": 0, "conduction_spin_splitting_coefficient_α_eV_Å": "under 0.05"}, "ground_state": {"method": "r²SCAN", "program": "dft", "energy_above_hull_meV_per_atom": 18, "magnetic_order": "none"}, "notes_on_the_results": {"notes": ["Without the coupling, neither edge is a threefold level that lies clear of the other bands, so no split-off energy is given.", "Spins at the valence edge: the band's two branches lie within 1 meV of each other. Near Γ they have no splitting that is linear in k, or one with a coefficient under 0.05 eV Å. The fit gives about 0.011, which is too small to be resolved here.", "Spins at the conduction edge: the band's two branches lie within 1 meV of each other. Near Γ they have no splitting that is linear in k, or one with a coefficient under 0.05 eV Å.", "The remaining notes are on the crystal's structure and ground state.", "Learned potentials relaxed some other structures of this formula and put them higher, and DFT didn't calculate them, so one may still be lower."]}, "run_times": {"this_property": ["r²SCAN+SOC single point with band energies (40 atoms, 3×3×3 k-mesh, with a search for the band edges over many further k-points): 5.6 min on 16 vCPUs (AMD EPYC)."]}}